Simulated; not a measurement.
{"formula": "Ni6AlSi", "space_group": "P4/mmm", "property": "Bader charges", "method": {"name": "r²SCAN, with Bader's analysis of the density", "program": "our DFT code", "known_error": "In our tests on over 100 crystals, our DFT code's and VASP's mean charges of an element differed by 0.01 e in the median, and by about 0.3 e at most, in perchlorates, where our DFT code's match a calculation with all the electrons."}, "notes": ["Sites are numbered by element in the order of the structure's list, and are given only where an element's atoms differ by 0.05 e or more.", "A Bader charge is not an oxidation state: in a salt it's usually smaller, and in an alloy it also counts how the atoms share the space.", "Our own script averages the atoms' charges, and gives any maximum of the density on a bond between two like atoms of a non-metal or metalloid to those atoms.", "Electrons between the atoms, as in an electride, count as an atom's unless the density has a maximum there."], "caution": "The crystal's structure or ground state is in some doubt; see the notes after the results.", "values": {"mean_charges_e": {"Ni": -0.41, "Al": 2.02, "Si": 0.41}, "charges_of_unlike_sites_e": {"Ni1": -0.06, "Ni2": -0.52, "Ni3": -0.46}, "mean_basin_volumes_Å3": {"Ni": 11.6, "Al": 5.1, "Si": 10.8}}, "structure": {"cell": {"a": 3.612, "c": 6.577}, "sites": [["Ni", "1a", 0, 0, 0], ["Ni", "1d", 0.5, 0.5, 0.5], ["Ni", "4i", 0, 0.5, 0.2408], ["Al", "1b", 0, 0, 0.5], ["Si", "1c", 0.5, 0.5, 0]], "relaxed_in": "r²SCAN", "starting_structure": "a calculated one from the Open Quantum Materials Database"}, "ground_state": {"method": "r²SCAN", "program": "our DFT code", "energy_above_hull_meV_per_atom": 42, "magnetic_order": "none"}, "notes_on_the_results": {"notes": ["The remaining notes are on the crystal's structure and ground state.", "The crystal's relaxation moved far from the starting structure.", "Another structure of this formula, one from the Materials Project in space group P4/mmm too but with its atoms arranged differently, lies 42 meV per atom below the crystal."]}, "run_times": {"this_property": ["Our DFT code, r²SCAN single point with Bader charges (8 atoms, 980 k-points): 25 s on 4 vCPUs (AMD EPYC)."]}}